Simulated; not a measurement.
{"material": "amorphous SiO₂/largely crystalline HfO₂ with an oxide layer of 50% B and 50% Sc", "family": "dipole layers between amorphous silica and largely crystalline hafnia", "design": {"dopant": "B", "codopant": "Sc", "share": 50}, "added_cations_1e14_per_cm2": {"B": 3.63, "Sc": 3.63}, "method": "Learned potentials made this structure. NEP89 quenched the two films, and PET-MAD relaxed them, and then, with every mass set to 25 u, melted the middle of the stack at 5000 K, held it at 3200 K for 4.5 ps, cooled it to 1400 K in 9 ps and then to 100 K, and relaxed it. r²SCAN at 500 eV (PAW, Γ point, dipole correction) then relaxed it for up to 12 steps, towards 0.12 eV/Å. Atoms tagged 0 stayed where the potentials put them, and those tagged 2 moved as one body. The undoped stacks' and crystalline oxides' values were calculated beforehand in the DFT code, with the same PAW files. A threshold shift is the vacuum step of a blank, which is the same stack with a layer of HfO₂, less this stack's.", "check_against_measurements": "This method missed its check: for six elements, differences between mean shifts were 0.32 V off, where 0.25 was allowed and predicting no change gives 0.44. That supports a large change's direction, and not its size. The other quantities are unchecked. No measured shift was compared for B. Measured with Sc alone, in other stacks: −0.05 V for a whole film of its oxide, with fixed charge taken out (Adachi et al., ECS Transactions 11(4), 157, 2007).", "limits": "There is no silicon channel, gate metal or fixed charge, and the layer was put at the interface by hand. The potentials have no explicit long-range electrostatics. PET-MAD's energies favour large dipoles more than r²SCAN's do, so it probably exaggerates differences between layers. The slab's free faces can set its gap. The melt's height is fixed by an assumed volume for each oxide, which the added thickness mostly repeats.", "note": "This is one small glass. Its step scatters from glass to glass by 0.6 to 1.2 V, depending on the layer, so only the mean of many is a prediction. A state's shares are as the DFT code divides it among the atoms, and another division would give other shares.", "zero_of_the_shifts": "The blank only adds HfO₂ to HfO₂, which should shift nothing, yet its vacuum step lies 0.26 ± 0.05 V from that of the stack with no layer, for an unknown cause. So the zero of these shifts is unsure by about that much, and those from the blank were mostly more negative than the measured ones. This layer's mean shift is negative from the blank and positive from the stack with no layer, so the calculation doesn't show which way it moves a threshold.", "threshold_shift_of_all_cells_V": {"mean": -0.208, "standard_error": 0.075, "cells": 126, "mean_from_the_stack_with_no_layer": 0.061}, "r2SCAN": {"vacuum_step_hafnia_less_silica_eV": -1.0, "slab_gap_eV": 2.527, "highest_filled_state_shares": {"O": 0.93, "Si": 0.07, "Hf": 0.0, "B": 0.0, "Sc": 0.0}, "lowest_empty_state_shares": {"O": 0.27, "Si": 0.0, "Hf": 0.09, "B": 0.01, "Sc": 0.63}, "threshold_shift_V": 0.032, "largest_force_left_eV_per_angstrom": 0.11, "dopants": {"B": {"effective_coordination_number": 2.95, "oxygen_bond_angstrom": 1.369, "share_of_its_oxygens_on_Si": 0.17, "share_of_its_oxygens_on_Hf": 0.67}, "Sc": {"effective_coordination_number": 4.78, "oxygen_bond_angstrom": 2.078, "share_of_its_oxygens_on_Si": 0.06, "share_of_its_oxygens_on_Hf": 0.82}}, "Si_O_Si_bridges": 44, "oxygens_on_one_Si": 6, "O_O_bonds": 0}, "structure_from_the_learned_potentials": {"cell_angstrom": [10.5, 10.5, 29.0], "elements": "O O O Si O O Si O O Si Si Si O O Si Si O Si O Si O Si Si Si O O Si O Si O O O Si Si O O Si O O Si O O Si O O O O O O O O O O Si O Si Si O O Si O O O O O O O O Si O O O O Hf Hf O O O O O O O O Hf Hf O O Hf O O O Hf O O O O Hf Hf O O O O Hf O Hf O O O Hf O Hf Hf O O O O O Hf Hf Hf O O O Hf Hf O O Hf O Hf O O O Hf O Hf O O O O Hf O Hf O B B O Sc O O Sc O B O O O B O O Sc O O O Sc", "tags": "01101111001111000100001000001101110101111011110100001100111001111000101021211221222121121211111111222211122221221211122112212211122222112112221111111111111111111111", "positions_angstrom": [[9.99, 1.163, 5.445], [6.821, 1.347, 10.644], [4.608, 8.734, 13.605], [6.334, 0.602, 7.235], [10.115, 8.25, 9.385], [10.304, 5.086, 17.271], [7.45, 3.634, 11.948], [6.916, 0.27, 17.989], [8.33, 4.993, 7.938], [7.31, 4.896, 9.202], [0.033, 1.73, 9.327], [3.68, 7.923, 9.46], [8.3, 9.565, 10.756], [0.337, 2.815, 10.509], [10.016, 8.405, 7.826], [2.273, 7.023, 7.055], [2.165, 5.665, 6.157], [7.473, 6.619, 11.59], [5.89, 4.426, 8.521], [10.462, 2.546, 6.234], [2.137, 4.033, 8.227], [7.879, 7.685, 6.012], [3.478, 3.516, 11.865], [8.198, 4.75, 6.321], [9.816, 9.944, 7.325], [5.176, 10.099, 6.683], [4.969, 8.501, 6.905], [7.59, 0.715, 6.217], [5.618, 1.499, 11.655], [7.141, 6.298, 10.017], [8.616, 7.689, 7.449], [2.442, 2.514, 12.62], [10.356, 2.756, 12.068], [9.552, 8.515, 10.862], [2.608, 6.528, 8.58], [7.62, 3.79, 10.329], [9.007, 10.452, 6.0], [3.851, 8.915, 15.862], [0.453, 5.562, 9.863], [7.81, 0.356, 9.923], [2.5, 0.051, 11.66], [3.49, 7.952, 6.461], [5.187, 8.753, 12.107], [8.973, 7.255, 11.678], [9.057, 1.251, 9.603], [2.869, 4.493, 10.699], [8.546, 9.016, 5.248], [0.807, 1.679, 16.677], [6.987, 0.029, 8.6], [0.841, 7.789, 7.104], [8.214, 6.169, 5.478], [1.482, 3.083, 5.874], [6.504, 7.812, 12.129], [1.901, 1.017, 12.829], [6.249, 7.796, 6.167], [5.566, 3.624, 7.122], [1.818, 4.959, 9.533], [4.25, 7.971, 10.974], [1.034, 0.487, 9.513], [2.477, 4.132, 6.642], [10.492, 2.224, 7.817], [7.33, 5.211, 12.427], [2.456, 8.956, 9.505], [0.428, 9.144, 11.467], [4.38, 2.361, 11.083], [5.664, 2.043, 7.435], [4.088, 3.887, 6.494], [4.992, 8.235, 8.494], [1.572, 9.87, 10.536], [6.736, 4.058, 6.074], [4.1, 4.379, 13.07], [9.41, 3.754, 5.891], [3.593, 0.433, 21.738], [8.28, 0.342, 19.433], [2.18, 5.69, 22.223], [8.091, 7.253, 17.707], [1.234, 9.393, 16.4], [8.801, 2.191, 23.702], [8.803, 9.187, 23.704], [2.452, 5.754, 20.134], [1.065, 0.44, 21.938], [6.316, 3.942, 21.938], [0.743, 9.191, 23.75], [6.489, 5.716, 17.955], [10.097, 0.44, 23.33], [2.463, 0.206, 18.14], [9.622, 5.472, 14.364], [2.181, 9.19, 22.223], [2.905, 2.801, 15.629], [8.802, 5.692, 23.705], [8.771, 2.818, 12.371], [3.563, 3.865, 19.617], [7.696, 2.214, 20.07], [5.068, 4.18, 16.664], [2.053, 5.392, 15.681], [10.088, 3.25, 15.081], [8.634, 7.499, 19.601], [5.843, 2.392, 17.054], [8.844, 7.434, 21.745], [3.551, 9.188, 23.696], [8.845, 0.435, 21.747], [0.742, 2.191, 23.751], [9.258, 1.618, 16.126], [0.082, 7.391, 19.152], [9.079, 6.196, 16.132], [6.317, 0.442, 21.937], [3.592, 3.937, 21.74], [1.064, 3.94, 21.935], [4.844, 7.44, 23.325], [4.753, 2.261, 19.002], [7.433, 9.191, 22.23], [2.179, 2.191, 22.222], [7.551, 9.108, 20.123], [5.99, 2.19, 23.751], [7.521, 5.914, 19.89], [2.456, 2.182, 20.183], [8.98, 2.106, 18.159], [4.844, 0.439, 23.323], [10.097, 3.939, 23.329], [2.626, 0.775, 16.105], [4.708, 9.378, 19.267], [1.066, 7.439, 21.937], [6.318, 7.442, 21.939], [1.16, 9.145, 18.558], [4.844, 3.94, 23.324], [5.991, 5.69, 23.752], [10.286, 7.834, 15.642], [3.951, 7.362, 19.483], [2.426, 7.37, 17.975], [7.431, 2.191, 22.229], [3.55, 2.188, 23.693], [3.551, 5.691, 23.694], [0.744, 5.689, 23.749], [10.097, 7.439, 23.329], [2.247, 0.338, 14.227], [1.259, 3.648, 16.432], [3.594, 7.436, 21.738], [2.348, 9.102, 20.133], [5.329, 7.417, 17.879], [8.842, 3.938, 21.747], [7.432, 5.691, 22.232], [5.991, 9.192, 23.751], [3.673, 0.625, 19.647], [2.134, 4.036, 18.21], [7.991, 2.806, 18.861], [4.227, 8.163, 14.757], [5.325, 10.385, 11.932], [5.466, 9.461, 17.432], [3.916, 6.836, 14.868], [4.827, 5.463, 19.339], [2.224, 7.389, 15.927], [0.292, 1.292, 12.664], [10.441, 9.179, 15.849], [7.287, 5.494, 16.134], [4.63, 0.807, 16.644], [9.548, 10.178, 15.684], [10.131, 4.284, 14.082], [6.296, 2.669, 12.629], [7.146, 3.659, 18.259], [1.159, 5.816, 18.636], [7.374, 2.059, 15.843], [0.342, 4.041, 12.937], [9.901, 9.94, 18.829], [3.906, 4.684, 14.993]]}, "structure_after_r2SCAN": {"cell_angstrom": [10.5, 10.5, 29.0], "elements": "O O O Si O O Si O O Si Si Si O O Si Si O Si O Si O Si Si Si O O Si O Si O O O Si Si O O Si O O Si O O Si O O O O O O O O O O Si O Si Si O O Si O O O O O O O O Si O O O O Hf Hf O O O O O O O O Hf Hf O O Hf O O O Hf O O O O Hf Hf O O O O Hf O Hf O O O Hf O Hf Hf O O O O O Hf Hf Hf O O O Hf Hf O O Hf O Hf O O O Hf O Hf O O O O Hf O Hf O B B O Sc O O Sc O B O O O B O O Sc O O O Sc", "tags": "01101111001111000100001000001101110101111011110100001100111001111000101021211221222121121211111111222211122221221211122112212211122222112112221111111111111111111111", "positions_angstrom": [[9.99, 1.163, 5.445], [6.872, 1.368, 10.628], [4.675, 8.804, 13.595], [6.334, 0.602, 7.235], [10.139, 8.254, 9.381], [10.336, 5.278, 17.266], [7.48, 3.648, 11.948], [6.951, 0.475, 17.996], [8.33, 4.993, 7.938], [7.31, 4.896, 9.202], [0.065, 1.746, 9.33], [3.693, 7.928, 9.474], [8.295, 9.545, 10.735], [0.358, 2.845, 10.5], [10.016, 8.405, 7.826], [2.273, 7.023, 7.055], [2.165, 5.665, 6.157], [7.498, 6.626, 11.578], [5.89, 4.426, 8.521], [10.462, 2.546, 6.234], [2.137, 4.033, 8.227], [7.879, 7.685, 6.012], [3.531, 3.572, 11.825], [8.198, 4.75, 6.321], [9.816, 9.944, 7.325], [5.176, 10.099, 6.683], [4.969, 8.501, 6.905], [7.59, 0.715, 6.217], [5.66, 1.518, 11.625], [7.142, 6.3, 10.013], [8.616, 7.689, 7.449], [2.469, 2.586, 12.561], [10.398, 2.824, 12.068], [9.57, 8.525, 10.852], [2.608, 6.528, 8.58], [7.629, 3.795, 10.327], [9.007, 10.452, 6.0], [3.917, 9.038, 15.845], [0.476, 5.572, 9.864], [7.836, 0.35, 9.909], [2.518, 0.085, 11.664], [3.49, 7.952, 6.461], [5.228, 8.774, 12.091], [9.002, 7.254, 11.66], [9.113, 1.208, 9.616], [2.928, 4.544, 10.658], [8.546, 9.016, 5.248], [0.827, 1.868, 16.665], [6.987, 0.029, 8.6], [0.841, 7.789, 7.104], [8.214, 6.169, 5.478], [1.482, 3.083, 5.874], [6.535, 7.818, 12.128], [1.944, 1.088, 12.813], [6.249, 7.796, 6.167], [5.566, 3.624, 7.122], [1.846, 4.999, 9.516], [4.275, 7.969, 10.984], [1.104, 0.529, 9.496], [2.477, 4.132, 6.642], [10.492, 2.224, 7.817], [7.358, 5.224, 12.422], [2.47, 8.957, 9.527], [0.428, 9.196, 11.452], [4.432, 2.402, 11.06], [5.664, 2.043, 7.435], [4.088, 3.887, 6.494], [4.992, 8.235, 8.494], [1.594, 9.905, 10.535], [6.736, 4.058, 6.074], [4.159, 4.436, 13.024], [9.41, 3.754, 5.891], [3.647, 0.659, 21.721], [8.335, 0.558, 19.431], [2.234, 5.915, 22.206], [8.155, 7.455, 17.692], [1.271, 9.569, 16.38], [8.855, 2.417, 23.686], [8.857, 9.413, 23.687], [2.503, 5.965, 20.115], [1.119, 0.666, 21.921], [6.37, 4.167, 21.921], [0.797, 9.416, 23.733], [6.554, 5.937, 17.969], [10.151, 0.665, 23.313], [2.479, 0.408, 18.122], [9.677, 5.636, 14.327], [2.235, 9.415, 22.206], [2.907, 2.968, 15.597], [8.856, 5.917, 23.688], [8.814, 2.861, 12.372], [3.61, 4.074, 19.596], [7.753, 2.436, 20.053], [5.077, 4.314, 16.605], [2.061, 5.555, 15.618], [10.094, 3.423, 15.066], [8.689, 7.732, 19.579], [5.873, 2.568, 17.045], [8.898, 7.66, 21.728], [3.605, 9.413, 23.679], [8.899, 0.661, 21.73], [0.796, 2.416, 23.734], [9.278, 1.798, 16.089], [0.136, 7.591, 19.166], [9.121, 6.363, 16.096], [6.371, 0.668, 21.92], [3.646, 4.163, 21.723], [1.118, 4.165, 21.918], [4.898, 7.665, 23.308], [4.78, 2.461, 18.985], [7.487, 9.417, 22.214], [2.233, 2.417, 22.206], [7.595, 9.329, 20.108], [6.044, 2.416, 23.734], [7.58, 6.142, 19.876], [2.496, 2.402, 20.162], [9.009, 2.321, 18.118], [4.898, 0.665, 23.306], [10.151, 4.165, 23.312], [2.641, 0.966, 16.096], [4.729, 9.584, 19.245], [1.12, 7.665, 21.92], [6.372, 7.667, 21.923], [1.198, 9.331, 18.531], [4.898, 4.165, 23.307], [6.045, 5.915, 23.735], [10.306, 8.011, 15.65], [3.985, 7.564, 19.46], [2.461, 7.549, 17.946], [7.485, 2.417, 22.213], [3.604, 2.414, 23.676], [3.605, 5.917, 23.678], [0.798, 5.914, 23.732], [10.151, 7.665, 23.312], [2.32, 0.454, 14.224], [1.282, 3.836, 16.43], [3.648, 7.661, 21.721], [2.377, 9.319, 20.112], [5.378, 7.622, 17.881], [8.896, 4.164, 21.73], [7.486, 5.916, 22.215], [6.045, 9.418, 23.734], [3.691, 0.833, 19.624], [2.192, 4.254, 18.176], [8.021, 3.01, 18.832], [4.302, 8.264, 14.764], [5.354, 10.403, 11.876], [5.515, 9.661, 17.424], [3.997, 6.938, 14.899], [4.877, 5.667, 19.315], [2.275, 7.547, 15.894], [0.334, 1.366, 12.686], [10.471, 9.356, 15.848], [7.319, 5.694, 16.132], [4.649, 0.98, 16.647], [9.579, 10.351, 15.669], [10.159, 4.434, 14.047], [6.339, 2.661, 12.624], [7.16, 3.861, 18.243], [1.186, 6.007, 18.638], [7.395, 2.205, 15.825], [0.361, 4.138, 12.908], [9.947, 10.136, 18.827], [3.923, 4.808, 14.952]]}, "run_times": ["melt and quench of 2 cells with the learned potential PET-MAD, 64 runs (164 atoms): 2,344 to 6,112 s each on 4 vCPUs (AMD EPYC, Intel Xeon).", "r²SCAN relaxation, 128 runs (164 atoms): 100 to 1,274 s each on 16 vCPUs (AMD EPYC, Intel Xeon).", "HSE06 single point, 4 runs (164 atoms): 484 to 896 s each on 16 vCPUs (AMD EPYC, Intel Xeon)."]}